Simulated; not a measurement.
{"formula": "Mg2Pd3As2", "space_group": "C2/m", "property": "plasma frequency and Fermi velocity", "method": {"name": "r²SCAN", "program": "The DFT code and BoltzTraP2 26.3.1", "known_error": "In our tests on 28 metals, its plasma frequencies missed the measured ones by 13% in the median and were mostly too high, most of all in the magnets Fe and FeSn, at 1.7 and 2.6 times the measured."}, "notes": ["BoltzTraP2 interpolated the bands from 1326 irreducible k-points. The sums over the Fermi surface are at 300 K, without spin–orbit coupling. The plasma frequency is Drude's, unscreened. All electrons are taken to have one mean free path λ, which isn't calculated. Correlations that make electrons heavier are left out."], "values": {"plasma_frequency_eV": 3.97, "rms_fermi_velocity_1e5_m_per_s": 5.41, "resistivity_times_mean_free_path_1e-16_ohm_m2": 17.9, "lowest_plasma_frequency_eV": 3.13, "highest_plasma_frequency_eV": 4.51, "resistivity_times_mean_free_path_along_best_axis_1e-16_ohm_m2": 13.9, "resistivity_times_mean_free_path_along_worst_axis_1e-16_ohm_m2": 26.8}, "structure": {"cell": {"a": 10.306, "b": 3.747, "c": 6.651, "beta": 112.51}, "sites": [["Mg", "4i", 0.403, 0, 0.2556], ["Pd", "2a", 0, 0, 0], ["Pd", "4i", 0.1269, 0, 0.4525], ["As", "4i", 0.331, 0, 0.8036]], "relaxed_in": "r²SCAN", "starting_structure": "a calculated one from the Alexandria database"}, "ground_state": {"method": "r²SCAN", "program": "dft", "energy_above_hull_meV_per_atom": 55, "magnetic_order": "none"}, "notes_on_the_results": {"notes": ["The plasma frequency is 4.51 eV at 18° from the normal to the bc plane, 4.13 along b and 3.13 at 18° from c, with a root mean square of 3.97. On their own k-mesh, these sums have 0.35 states per eV and atom at the Fermi level.", "The resistivity times λ is 13.9 × 10⁻¹⁶ Ω m² at 15° from the normal to the bc plane, 17.2 along b and 26.8 at 15° from c, with a harmonic mean of 17.9."]}, "run_times": {"this_property": ["r²SCAN single point with band energies, 5 runs (7 atoms, 450 k-points): from 9 s (bands at 468 k-points) to 18 s (bands at 1,326 k-points) on 16 vCPUs (AMD EPYC), summing to 64 s.", "BoltzTraP2, band interpolation and Boltzmann transport, 3 runs (7 atoms, 4 bands): from 6 s (468 irreducible k-points) to 13 s (1,326 irreducible k-points) on 4 vCPUs (AMD EPYC), summing to 26 s.", "Together these used 19 vCPU-minutes."]}}